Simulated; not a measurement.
{"formula": "Ba2MgPt4Sn3", "space_group": "P-4m2", "property": "plasma frequency and Fermi velocity", "method": {"name": "r²SCAN", "program": "The DFT code and BoltzTraP2 26.3.1", "known_error": "In our tests on 28 metals, its plasma frequencies missed the measured ones by 13% in the median and were mostly too high, most of all in the magnets Fe and FeSn, at 1.7 and 2.6 times the measured."}, "notes": ["BoltzTraP2 interpolated the bands from 228 irreducible k-points. The sums over the Fermi surface are at 300 K, without spin–orbit coupling. The plasma frequency is Drude's, unscreened. All electrons are taken to have one mean free path λ, which isn't calculated. Correlations that make electrons heavier are left out."], "structure": {"cell": {"a": 4.709, "c": 10.818}, "sites": [["Ba", "2g", 0, 0.5, 0.2544], ["Mg", "1a", 0, 0, 0], ["Pt", "1c", 0.5, 0.5, 0.5], ["Pt", "1d", 0, 0, 0.5], ["Pt", "2g", 0, 0.5, 0.873], ["Sn", "1b", 0.5, 0.5, 0], ["Sn", "2g", 0, 0.5, 0.6217]], "relaxed_in": "r²SCAN", "starting_structure": "a calculated one from the Alexandria database"}, "values": {"plasma_frequency_eV": 4.0, "rms_fermi_velocity_1e5_m_per_s": 5.0, "resistivity_times_mean_free_path_1e-16_ohm_m2": 16.8, "lowest_plasma_frequency_eV": 3.24, "highest_plasma_frequency_eV": 4.33, "resistivity_times_mean_free_path_along_best_axis_1e-16_ohm_m2": 14.2, "resistivity_times_mean_free_path_along_worst_axis_1e-16_ohm_m2": 26.0}, "ground_state": {"method": "r²SCAN", "program": "dft", "energy_above_hull_meV_per_atom": 51, "magnetic_order": "none"}, "notes_on_the_results": {"notes": ["The plasma frequency is 4.33 eV in the ab plane and 3.24 along c, with a root mean square of 4.00. On their own k-mesh, these sums have 0.59 states per eV and atom at the Fermi level.", "The resistivity times λ is 14.2 × 10⁻¹⁶ Ω m² in the ab plane and 26.0 along c, with a harmonic mean of 16.8."]}, "run_times": {"this_property": ["r²SCAN single point with band energies (10 atoms, 196 k-points, bands at 40 k-points): 42 s on 4 vCPUs (AMD EPYC).", "r²SCAN single point with band energies, 4 runs (10 atoms, 196 k-points): from 15 s (bands at 98 k-points) to 51 s (bands at 320 k-points) on 16 vCPUs (AMD EPYC), summing to 2.1 min.", "BoltzTraP2, band interpolation and Boltzmann transport, 3 runs (10 atoms, 7 bands): from 3 s (98 irreducible k-points) to 4 s (228 irreducible k-points) on 4 vCPUs (AMD EPYC), summing to 11 s.", "Together these used 37 vCPU-minutes."]}}